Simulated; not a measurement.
{"defect": "interstitial In", "place": "2.8 Å into the amorphous In₃GaZn₂O₈ from interface 1, amorphous In₃GaZn₂O₈ under amorphous Al₂O₃", "stack": "amorphous Al₂O₃ on amorphous In₃GaZn₂O₈", "series": ["interstitial In in a stack of amorphous Al₂O₃ on amorphous In₃GaZn₂O₈, by its depth at interface 1, amorphous In₃GaZn₂O₈ under amorphous Al₂O₃"], "model": "The clean cell has 270 atoms and is 11.0 × 11.0 Å in the plane. It repeats 15 Å of amorphous In₃GaZn₂O₈ and 12 Å of amorphous Al₂O₃, with no vacuum. The periodic stack has 15 Å of amorphous In₃GaZn₂O₈ and 12 Å of amorphous Al₂O₃, with two abrupt interfaces and no hydrogen. Both glasses were melted and quenched together, with walls to keep their cations from mixing, on the learned potential NEP89, and then annealed on the learned potential PET-MAD, while a restraint kept the layers from polarising along the normal. This one was chosen from 8 that r²SCAN relaxed, by their energies, gaps, built-in fields and odd coordinations. It was quenched as InGaZnO₄, and In then replaced half of the Ga, evenly in depth and on the sites with more neighbours. r²SCAN aged it by keeping whichever of 882 local disturbances lowered it, and relaxed its atoms and its period at a fixed area. The glass rearranged on that replacement, with atoms moving by up to 2.1 Å, so a site may have other neighbours than in the InGaZnO₄ stack. It is one model of many possible local structures.", "method": "Plane-wave PAW DFT in our DFT code, with waves that fade out about a cutoff of 510 eV and end at 561, the one k-point (¼, ¼, ¼) and 0.01 eV of Gaussian smearing. The meta-GGA r²SCAN and the screened hybrid HSE06 each relaxed all the atoms, at a fixed lattice. The learned potential PET-MAD, which knows no charge, relaxed 72 starts near this site and proposed 27 forms. Rough neutral single points, and then the relaxed states' orbitals, suggested which charges could be stable with the Fermi level between about -0.1 and 3.9 eV on HSE06's scale below. No charge past ±4 was tried, nor past ±2 in a cell that differs from the clean one only by an O atom or an added H. r²SCAN relaxed the likeliest forms, and some that were built by rule, with the charge +3, +2, +1 or 0. In each charge that it held, it also relaxed any new form among the lowest two that another learned potential found from those forms and 32 or more distortions. That search had two rounds, whose starts and forms are counted together, repeats included. The second had more and other distortions, and handed up to twice as many forms to r²SCAN. In the end, in the model of the images, one Gaussian and its dipole were replaced, unless that gave a lower energy, by three Gaussian charges of either sign, at the defect's centre and 4 Å above and below it, which add up to its own and are fitted to the far atoms' potential. The forms were then ranked again. HSE06 relaxed the lowest of them and further starts, with the charge +3, +2, +1 or 0. Each charge's lowest state was then solved again, in every functional, with a free spin and a search for lower electronic states. A charge counts only if it stays at the defect. Its periodic images are removed by this study's own solution of Komsa and Pasquarello's model, with a Gaussian charge and a fitted dipole between layers of calculated permittivity, lined up at the far atoms. As a check, HSE06 relaxed each state again in a cell of twice the area, without that search. A layer's band edges are calculated apart, in the same functional on a k-mesh, and lined up by the potential at its inner atoms. They are the bulk material's, and lack a thin layer's confinement, though a monolayer's are those of the lone sheet. A crystal's have r²SCAN's shift from spin–orbit coupling, which nothing else has, and a glass's lie in the tails of its bands. No energy has vibrations or temperature.", "known_errors": "Against 10 measured levels of dangling bonds at Si and SiC under SiO₂, HSE06 was 0.58 eV off on average (28% of the gap). That failed our check, as it did no better between like cases than predicting no change. On Si its +1/0 levels were on average 0.31 eV too low (28%), and its 0/−1 levels 0.13 eV too high (12%). On SiC those of a C adatom over a second-layer C, which may not be the measured centre, were 2.01 eV too high (62%). Against 46 measured levels of main-group defects in bulk crystals, placed in the middle of such stacks' channels, HSE06 gave a value for 43, and was 0.13 eV off on average (7% of the gap). That missed our marks, but beat predicting no change between like cases. Against 24 measured levels of transition metals placed likewise, HSE06 was 0.18 eV off on average (13% of the gap). That passed our check. Against 9 measured levels in insulators, which are less surely assigned, HSE06 gave a value for 7, and was 0.54 eV off on average (8% of the insulator's calculated gap), mostly too low. That missed our marks, but beat predicting no change between like cases. Against 36 measured valence offsets at insulators, HSE06 was 0.73 eV off on average (36% of their size), mostly too low. That missed our marks, but beat predicting no change between like cases. HSE06's isotropic hyperfine couplings were a median of 22% from 9 measured ones. That missed our marks, but beat predicting no change between like cases. A 4×4 k-mesh moved r²SCAN's formation energies of seven defects by up to 0.03 eV (about 1%) in a stack on Si that is 12 Å wide, and a Si vacancy's by 0.18 eV (about 5%) in one of 11 Å. The search for forms had one round unless the method says two, and it can miss a lower one, above all in a glass. After one round, a harder search put some charge over 0.1 eV lower in r²SCAN in 18 of 70 random defects, by 0.55 eV on average (19% of those formation energies) and up to 1.3. After two, a third round did so in 8 of 50 others, by 0.47 eV on average (23% of those formation energies) and up to 1.0. A state with fewer than two unpaired electrons had our DFT code's light search for lower electronic states, and its standard one lowered none of 180 such states. In 139 defects, VASP's r²SCAN levels on the same structures differed by 0.02 eV on average (0.8% of the first layer's HSE06 gap).", "notes": ["In HSE06 these atoms have left their sites in the clean stack, by up to 2.0 Å: in charge +3, In25. The energies and levels of such a charge include that rearrangement.", "In HSE06's charge +1 the stack has rebonded well beyond the defect, and an atom over 5 Å away has moved by over 1 Å. Its energy and levels include that rearrangement.", "In HSE06's charge +3, +2 and +1 the added atom has displaced one of the stack's own, which leaves In25 as the interstitial. The place given is that one's, but the near atoms are centred on the added atom.", "A cell of twice the area moves HSE06's energy of charge +1 by +0.25 eV, so the values aren't converged to better than that.", "In a cell of twice the area, charge +2 relaxed to other bonds, which is part of its change there.", "The defect may have further levels in its own layer's wider gap, since a charge whose orbital lies in the bands of amorphous In₃GaZn₂O₈ can't be kept on it here.", "In charge +3 it lies 1.1 Å into the amorphous In₃GaZn₂O₈ from interface 1, amorphous In₃GaZn₂O₈ under amorphous Al₂O₃.", "In charge +2 it lies 1.7 Å into the amorphous In₃GaZn₂O₈ from interface 1, amorphous In₃GaZn₂O₈ under amorphous Al₂O₃.", "In HSE06 the valence band of amorphous Al₂O₃ reaches into the gap of amorphous In₃GaZn₂O₈, to 0.14 eV, so a level or a Fermi level under that lies in that band.", "At a level outside the gap of amorphous In₃GaZn₂O₈, one of the two charges would in time give its carrier to those bands. It stays at the defect here, since this thin cell's gap is wider or its own atoms hold it."], "conventions": "Edges, levels and orbitals count from each functional's own valence edge of amorphous In₃GaZn₂O₈, where that layer comes nearest to the defect. A formation energy has the Fermi level there, and exchanges atoms with tetragonal In. A solid element has its r²SCAN structure, a dense k-mesh, and no spin unless it's Cr, Mn, Fe, Co or Ni. A hybrid's energy for a metal is a doubtful zero, as the program often warned there of an unstable state, and its search lowered Co and Ni by 0.1 to 0.3 eV an atom. Atoms keep their numbers in the clean stack. The near atoms' places count from the defect's centre, with z across the layers. Each is at its periodic image nearest that, so a bond may cross the cell's edge. An IAO charge is an atom's charge in our DFT code's intrinsic atomic orbitals. A distortion includes any shift of whole layers against each other, which so small a cell can exaggerate.", "band_edges_eV": {"HSE06": {"amorphous In₃GaZn₂O₈": {"valence": 0.0, "conduction": 2.26}, "amorphous Al₂O₃": {"valence": 0.14, "conduction": 5.58}}, "HISS": {"amorphous In₃GaZn₂O₈": {"valence": 0.0, "conduction": 3.19}, "amorphous Al₂O₃": {"valence": 0.05, "conduction": 6.56}}, "TASK": {"amorphous In₃GaZn₂O₈": {"valence": 0.0, "conduction": 2.07}, "amorphous Al₂O₃": {"valence": 0.02, "conduction": 6.14}}, "r²SCAN": {"amorphous In₃GaZn₂O₈": {"valence": 0.0, "conduction": 1.18}, "amorphous Al₂O₃": {"valence": 0.12, "conduction": 4.5}}}, "lowest held charges as the Fermi level rises through the gap of amorphous In₃GaZn₂O₈": {"HSE06": ["+3", "+1"], "HISS": ["+3", "+1"], "TASK": ["+3", "+1"], "r²SCAN": ["+3", "+1"]}, "charge_transition_levels": [{"charges": "+3/+2", "eV": {"HSE06": 2.46, "HISS": 3.22, "TASK": 1.47, "r²SCAN": 1.45}, "against amorphous In₃GaZn₂O₈": {"over the conduction edge": ["HSE06", "HISS", "r²SCAN"], "in the gap": ["TASK"]}, "in_HSE06": {"both_charges_can_be_the_lowest": false, "mass_weighted_distortion_angstrom_root_u": 23.1, "note": "The two charges differ in their bonds, so the distortion and any relaxation energy include that rebonding, which may have a barrier.", "from the edges of amorphous In₃GaZn₂O₈, eV": {"over_valence": 2.46, "under_conduction": -0.2}, "from the edges of amorphous Al₂O₃, eV": {"over_valence": 2.32, "under_conduction": 3.12}, "at the fixed atoms of charge +2": {"vertical_level_eV": 0.81, "relaxation_energy_eV": 1.65}, "eV in a cell of twice the area": 2.32}}, {"charges": "+3/+1", "eV": {"HSE06": 1.89, "HISS": 2.5, "TASK": 1.26, "r²SCAN": 1.02}, "against amorphous In₃GaZn₂O₈": {"in the gap": ["HSE06", "HISS", "TASK", "r²SCAN"]}, "in_HSE06": {"both_charges_can_be_the_lowest": true, "mass_weighted_distortion_angstrom_root_u": 34.9, "note": "The two charges differ in their bonds, so the distortion and any relaxation energy include that rebonding, which may have a barrier.", "from the edges of amorphous In₃GaZn₂O₈, eV": {"over_valence": 1.89, "under_conduction": 0.37}, "from the edges of amorphous Al₂O₃, eV": {"over_valence": 1.75, "under_conduction": 3.68}, "eV in a cell of twice the area": 1.98}}, {"charges": "+2/+1", "eV": {"HSE06": 1.33, "HISS": 1.78, "TASK": 1.04, "r²SCAN": 0.6}, "against amorphous In₃GaZn₂O₈": {"in the gap": ["HSE06", "HISS", "TASK", "r²SCAN"]}, "in_HSE06": {"both_charges_can_be_the_lowest": false, "mass_weighted_distortion_angstrom_root_u": 22.3, "note": "The two charges differ in their bonds, so the distortion and any relaxation energy include that rebonding, which may have a barrier.", "from the edges of amorphous In₃GaZn₂O₈, eV": {"over_valence": 1.33, "under_conduction": 0.94}, "from the edges of amorphous Al₂O₃, eV": {"over_valence": 1.19, "under_conduction": 4.25}, "at the fixed atoms of charge +1": {"vertical_level_eV": 0.87, "relaxation_energy_eV": 0.46}, "eV in a cell of twice the area": 1.63}}], "U = E(q+1) + E(q−1) − 2E(q), in eV, by q": {"+2": {"HSE06": -1.13, "HISS": -1.43, "TASK": -0.42, "r²SCAN": -0.84}}, "charge_states": [{"charge": "+3", "formation_energy_eV": {"HSE06": -5.46, "HISS": -7.18, "r²SCAN": -3.22}, "in_HSE06": {"net_spin_moment_mu_B": 0, "atoms": [{"atom": "In271", "bonds_angstrom": {"O229": 2.005, "O106": 2.088, "O205": 2.124, "O122": 2.171, "O134": 2.43}, "iao_charge": 1.32}, {"atom": "In25", "bonds_angstrom": {"O117": 2.028, "O264": 2.113, "O225": 2.179, "O70": 2.182, "O106": 2.269}, "iao_charge": 1.24, "iao_charge_in_the_clean_stack": 1.31}, {"atom": "O122", "bonds_angstrom": {"Al178": 1.773, "Al183": 1.807, "In271": 2.171}, "bond_angles_degrees": [91.0, 108.3, 117.6], "iao_charge": -0.89, "iao_charge_in_the_clean_stack": -0.89}, {"atom": "O229", "bonds_angstrom": {"Al171": 1.884, "Al172": 1.903, "In271": 2.005}, "bond_angles_degrees": [92.1, 102.6, 131.1], "iao_charge": -0.83, "iao_charge_in_the_clean_stack": -0.86}, {"atom": "In36", "bonds_angstrom": {"O75": 2.07, "O245": 2.084, "O206": 2.119, "O224": 2.176, "O261": 2.262}, "iao_charge": 1.14, "iao_charge_in_the_clean_stack": 1.15}, {"atom": "O70", "bonds_angstrom": {"In25": 2.182, "Zn43": 2.192, "In31": 2.193, "In39": 2.231}, "bond_angles_degrees": [95.8, 96.5, 109.5, 111.1, 117.1, 121.6], "iao_charge": -0.89, "iao_charge_in_the_clean_stack": -0.93}, {"atom": "Zn44", "bonds_angstrom": {"O138": 1.903, "O193": 1.907, "O74": 2.044, "O104": 2.199}, "bond_angles_degrees": [87.4, 90.9, 91.6, 103.0, 109.6, 154.9], "iao_charge": 1.52, "iao_charge_in_the_clean_stack": 1.52}, {"atom": "O264", "bonds_angstrom": {"Al178": 1.793, "In25": 2.113, "In14": 2.221}, "bond_angles_degrees": [101.4, 109.5, 119.9], "iao_charge": -0.88, "iao_charge_in_the_clean_stack": -1.0}], "new_bonds_angstrom": {"In25–O70": 2.18, "In25–O264": 2.11, "In31–O218": 2.41, "Zn44–O104": 2.2, "O73–Al151": 1.93, "O106–In271": 2.09, "O122–In271": 2.17, "O134–In271": 2.43, "O139–Al141": 2.11, "Al171–O239": 2.01, "O205–In271": 2.12, "O229–In271": 2.0}, "broken_bonds_angstrom": {"In25–O122": 3.29, "In25–O229": 4.7, "In36–O70": 3.38, "Zn44–O264": 2.48, "O82–Al176": 2.67, "Al151–O233": 2.67, "Al171–O205": 3.1, "Al176–O228": 2.91}, "largest_move_of_a_host_atom_angstrom": {"within 5 Å": 1.98, "beyond": 0.65}, "included_correction_for_periodic_images_eV": 0.83, "near_atoms_angstrom": {"In271": [-0.27, 1.21, 0.75], "O122": [-1.17, -0.63, 1.47], "In25": [-0.78, -0.71, -1.8], "O117": [0.89, 0.44, -1.92], "O106": [-1.53, 1.24, -0.91], "O225": [0.24, -2.38, -0.83], "O229": [1.45, 1.38, 1.78], "O264": [-2.44, -1.53, -0.78], "Al178": [-2.8, -1.02, 0.9], "Ga8": [2.71, 0.27, -1.62], "O134": [0.25, 3.23, -0.5], "Al146": [0.67, -3.13, 0.81], "O205": [-1.4, 1.65, 2.49], "O204": [2.79, 1.74, -0.55], "Al183": [-1.3, 0.05, 3.14], "Ga11": [-3.44, 0.95, -1.12], "Al172": [3.23, 1.68, 1.19], "O70": [-1.11, 0.01, -3.83], "In31": [0.21, 1.75, -3.66], "Al171": [1.32, 3.12, 2.5], "In14": [-1.95, -3.7, -0.81], "O193": [-3.83, 0.07, -2.64], "Zn44": [-3.65, -1.81, -2.93], "O138": [-2.9, -3.53, -2.63], "In39": [0.17, -1.14, -5.24], "Zn43": [-3.15, 0.62, -4.35], "O206": [0.21, 2.63, -5.68], "O104": [-3.17, -1.93, -5.07], "O261": [-0.82, -0.4, -6.87], "O74": [-5.47, -2.62, -3.39], "In36": [-1.44, 1.77, -6.69], "O245": [-3.16, 0.65, -6.3], "O224": [-2.34, 3.74, -6.49], "O75": [-0.98, 1.9, -8.71]}}, "change of HSE06's formation energy in a cell of twice the area, eV": 0.08, "higher_forms_without_the_electronic_search": {"r²SCAN": [{"eV_higher": 0.2, "net_spin_moment_mu_B": 0, "new_bonds_angstrom": {"In25–O70": 2.11, "In25–O264": 2.11, "In31–O218": 2.31, "Zn44–O104": 2.2, "O105–Al153": 2.14, "O106–In271": 2.11, "O117–In271": 2.29, "O122–In271": 2.17, "O134–In271": 2.34, "Al170–O222": 2.14, "O205–In271": 2.39, "O229–In271": 2.04}, "broken_bonds_angstrom": {"In25–O122": 3.36, "In25–O229": 4.72, "In36–O70": 3.3, "In40–O105": 3.15, "Zn44–O264": 2.45, "O97–Al187": 2.5, "O134–Al179": 2.67, "Al165–O222": 2.81}}, {"eV_higher": 0.36, "net_spin_moment_mu_B": 0, "new_bonds_angstrom": {"In25–O70": 2.08, "In25–O193": 2.33, "In25–O264": 2.15, "In31–O218": 2.31, "Zn44–O104": 2.15, "O105–Al153": 2.07, "O106–In271": 2.35, "O117–In271": 2.2, "O122–In271": 2.1, "Al170–O222": 2.15, "O225–In271": 2.34, "O229–In271": 2.02}, "broken_bonds_angstrom": {"In25–O122": 3.75, "In25–O225": 2.85, "In25–O229": 4.86, "In36–O70": 2.98, "In40–O105": 3.07, "Zn44–O264": 2.63, "O97–Al187": 2.5, "Al165–O222": 2.8}}, {"eV_higher": 0.75, "net_spin_moment_mu_B": 0, "new_bonds_angstrom": {"In25–O264": 2.12, "Zn44–O104": 2.1, "O73–Al151": 1.94, "O84–Al182": 2.1, "O106–In271": 2.19, "O134–In271": 2.18, "O139–Al141": 2.09, "Al171–O239": 1.78, "Al188–O229": 1.98, "O205–In271": 2.08, "O210–In271": 2.39, "O229–In271": 2.03}, "broken_bonds_angstrom": {"In25–O229": 3.76, "Zn44–O264": 2.52, "O82–Al176": 2.73, "O124–Al155": 2.53, "O134–Al179": 2.4, "Al151–O233": 2.59, "Al156–O239": 2.37, "Al171–O205": 3.44, "Al171–O229": 2.77, "Al176–O228": 2.8}}]}}, {"charge": "+2", "formation_energy_eV": {"HSE06": -3.0, "HISS": -3.97, "r²SCAN": -1.78}, "in_HSE06": {"net_spin_moment_mu_B": 1, "atoms": [{"atom": "In271", "bonds_angstrom": {"O229": 2.04, "O122": 2.1, "O117": 2.219, "O106": 2.249, "O225": 2.27}, "iao_charge": 1.29}, {"atom": "In25", "bonds_angstrom": {"O70": 2.177, "O117": 2.236, "O106": 2.297, "O264": 2.397, "O193": 2.403}, "iao_charge": 0.87, "iao_charge_in_the_clean_stack": 1.31}, {"atom": "O122", "bonds_angstrom": {"Al183": 1.77, "Al178": 1.777, "In271": 2.1}, "bond_angles_degrees": [112.7, 115.1, 118.2], "iao_charge": -0.88, "iao_charge_in_the_clean_stack": -0.89}, {"atom": "O225", "bonds_angstrom": {"Al146": 1.818, "Ga7": 1.887, "In271": 2.27}, "bond_angles_degrees": [108.2, 108.4, 140.8], "iao_charge": -0.82, "iao_charge_in_the_clean_stack": -0.83}, {"atom": "O229", "bonds_angstrom": {"Al171": 1.796, "Al172": 1.95, "In271": 2.04}, "bond_angles_degrees": [96.2, 116.2, 124.3], "iao_charge": -0.83, "iao_charge_in_the_clean_stack": -0.86}, {"atom": "In40", "bonds_angstrom": {"O130": 2.087, "O78": 2.114, "O246": 2.137, "O103": 2.137, "O90": 2.147}, "iao_charge": 1.27, "iao_charge_in_the_clean_stack": 1.28}, {"atom": "O105", "bonds_angstrom": {"Al149": 1.733, "Al169": 1.739, "Al153": 2.034}, "bond_angles_degrees": [91.9, 120.4, 123.8], "iao_charge": -0.91, "iao_charge_in_the_clean_stack": -0.91}, {"atom": "Zn44", "bonds_angstrom": {"O138": 1.906, "O193": 1.928, "O74": 2.004, "O104": 2.198}, "bond_angles_degrees": [89.7, 91.6, 92.6, 97.9, 122.4, 144.2], "iao_charge": 1.52, "iao_charge_in_the_clean_stack": 1.52}], "new_bonds_angstrom": {"In25–O70": 2.18, "In25–O193": 2.4, "In25–O264": 2.4, "In31–O218": 2.5, "In39–O72": 2.28, "Zn44–O104": 2.2, "O105–Al153": 2.03, "O106–In271": 2.25, "O117–In271": 2.22, "O122–In271": 2.1, "Al170–O222": 2.23, "O225–In271": 2.27, "O229–In271": 2.04}, "broken_bonds_angstrom": {"In25–O122": 3.95, "In25–O225": 2.96, "In25–O229": 4.91, "In40–O105": 3.12, "Zn44–O264": 2.56, "O97–Al187": 2.5, "Al165–O222": 2.76}, "largest_move_of_a_host_atom_angstrom": {"within 5 Å": 2.62, "beyond": 0.93}, "hirshfeld_spins": {"In25": 0.38, "O70": 0.07, "O264": 0.07}, "hyperfine_couplings_MHz": [{"atom": "In25", "isotope": "In-115", "isotropic": 7433.7, "principal_values": [7363.5, 7367.5, 7570.1]}, {"atom": "O70", "isotope": "O-17", "isotropic": -90.0, "principal_values": [-113.4, -78.6, -78.1]}, {"atom": "O264", "isotope": "O-17", "isotropic": -70.2, "principal_values": [-91.9, -59.5, -59.2]}, {"atom": "O102", "isotope": "O-17", "isotropic": -68.6, "principal_values": [-81.4, -62.6, -61.8]}], "localised_orbitals": [{"eV": 1.16, "spin": "up", "filling": 1.0, "share_on_the_near_atoms": 0.55, "largest_shares": {"In25": 0.34, "O70": 0.08, "O264": 0.07, "O102": 0.06}}], "included_correction_for_periodic_images_eV": 0.25, "near_atoms_angstrom": {"In271": [0.17, 0.01, 0.17], "O106": [-1.42, 1.2, -0.9], "O122": [-1.24, -0.68, 1.56], "O117": [0.85, 0.31, -1.92], "O225": [0.39, -2.16, -0.46], "O229": [1.29, 0.92, 1.6], "In25": [-1.17, -0.54, -2.39], "O264": [-2.52, -1.51, -0.67], "O204": [2.7, 1.62, -0.46], "Ga8": [2.73, 0.24, -1.65], "Al178": [-2.89, -1.01, 1.0], "O205": [-1.08, 1.78, 2.57], "Al183": [-1.21, 0.14, 3.13], "O134": [0.3, 3.36, -0.34], "Al146": [0.64, -3.17, 1.03], "Al171": [0.67, 2.49, 2.22], "Ga11": [-3.32, 0.98, -1.02], "Al172": [3.13, 1.52, 1.34], "Al149": [1.93, 3.09, -0.99], "Ga7": [0.85, -3.2, -1.97], "O193": [-3.48, 0.09, -2.63], "O70": [-1.06, 0.61, -4.23], "O130": [1.79, 3.22, -2.73], "Zn44": [-3.72, -1.8, -2.91], "O138": [-2.97, -3.52, -2.56], "O105": [3.08, 4.3, -0.52], "Al169": [2.66, -5.04, -0.17], "Al153": [4.11, 4.13, 1.23], "O246": [4.71, 3.07, -2.5], "O104": [-3.15, -1.88, -5.03], "In40": [3.35, 4.27, -3.63], "O78": [3.64, 2.67, -4.98], "O74": [-5.5, -2.61, -3.36], "O90": [2.46, -5.13, -4.75], "O103": [5.12, 5.24, -4.34]}}, "change of HSE06's formation energy in a cell of twice the area, eV": -0.06, "higher_forms_without_the_electronic_search": {"r²SCAN": [{"eV_higher": 2.03, "net_spin_moment_mu_B": 1, "new_bonds_angstrom": {"In25–O133": 2.22, "In25–In271": 2.67, "Zn47–O105": 2.22, "Zn47–O268": 2.19, "O105–Al153": 1.96, "O106–In271": 2.0, "O117–In271": 2.07, "O134–In271": 2.08, "Al149–O246": 2.08, "Al170–O222": 2.16}, "broken_bonds_angstrom": {"In25–O106": 4.09, "In25–O117": 3.58, "In40–O105": 3.5, "O97–Al187": 2.38, "O134–Al179": 3.09, "Al165–O222": 2.77}}]}}, {"charge": "+1", "formation_energy_eV": {"HSE06": -1.67, "HISS": -2.19, "r²SCAN": -1.17}, "in_HSE06": {"net_spin_moment_mu_B": 0, "atoms": [{"atom": "In271", "bonds_angstrom": {"O229": 2.114, "O122": 2.124, "O106": 2.128, "O117": 2.157, "O225": 2.263}, "iao_charge": 1.3}, {"atom": "In21", "bonds_angstrom": {"O110": 2.066, "O203": 2.14, "O237": 2.164, "O67": 2.173, "O265": 2.199}, "iao_charge": 1.21, "iao_charge_in_the_clean_stack": 1.2}, {"atom": "O72", "bonds_angstrom": {"Ga1": 1.888, "Ga2": 1.963, "In39": 2.092}, "bond_angles_degrees": [100.4, 111.0, 112.2], "iao_charge": -0.77, "iao_charge_in_the_clean_stack": -0.79}, {"atom": "In25", "bonds_angstrom": {"O117": 2.117, "O70": 2.385, "O102": 2.432, "In39": 2.883}, "bond_angles_degrees": [75.7, 78.0, 90.8, 97.2, 121.1, 153.0], "iao_charge": 0.68, "iao_charge_in_the_clean_stack": 1.31}, {"atom": "O106", "bonds_angstrom": {"Al179": 1.83, "Ga11": 1.869, "In271": 2.128}, "bond_angles_degrees": [94.8, 123.5, 138.5], "iao_charge": -0.85, "iao_charge_in_the_clean_stack": -0.85}, {"atom": "O122", "bonds_angstrom": {"Al183": 1.765, "Al178": 1.781, "In271": 2.124}, "bond_angles_degrees": [113.6, 116.4, 116.7], "iao_charge": -0.89, "iao_charge_in_the_clean_stack": -0.89}, {"atom": "O225", "bonds_angstrom": {"Al146": 1.813, "Ga7": 1.883, "In271": 2.263}, "bond_angles_degrees": [106.2, 113.7, 136.8], "iao_charge": -0.83, "iao_charge_in_the_clean_stack": -0.83}, {"atom": "O229", "bonds_angstrom": {"Al171": 1.788, "Al172": 1.961, "In271": 2.114}, "bond_angles_degrees": [95.1, 117.2, 127.3], "iao_charge": -0.85, "iao_charge_in_the_clean_stack": -0.86}], "new_bonds_angstrom": {"In25–In39": 2.88, "In25–O70": 2.39, "In25–O102": 2.43, "In39–O72": 2.09, "In39–O242": 2.18, "O105–Al153": 1.98, "O106–In271": 2.13, "O117–In271": 2.16, "O122–In271": 2.12, "Al170–O222": 2.18, "O225–In271": 2.26, "O229–In271": 2.11}, "broken_bonds_angstrom": {"In21–O72": 2.8, "In25–O106": 3.57, "In25–O122": 5.09, "In25–O225": 3.49, "In25–O229": 5.42, "In31–O117": 3.05, "In39–O70": 3.34, "In39–O102": 3.28, "In40–O105": 3.23, "O97–Al187": 2.51, "Al165–O222": 2.77}, "largest_move_of_a_host_atom_angstrom": {"within 5 Å": 3.45, "beyond": 1.21}, "localised_orbitals": [{"eV": 1.12, "spin": "both", "filling": 1.0, "share_on_the_near_atoms": 0.43, "largest_shares": {"In25": 0.35, "O102": 0.11, "O70": 0.09, "In39": 0.06}}], "included_correction_for_periodic_images_eV": -0.01, "near_atoms_angstrom": {"In271": [0.0, 0.0, 0.0], "O229": [1.22, 0.89, 1.48], "O122": [-1.33, -0.7, 1.5], "O106": [-1.38, 1.37, -0.85], "O117": [0.89, 0.19, -1.96], "O225": [0.37, -2.2, -0.36], "Ga8": [2.73, 0.2, -1.63], "O204": [2.71, 1.62, -0.5], "O264": [-2.74, -1.63, -0.64], "O205": [-1.11, 1.74, 2.59], "Al183": [-1.23, 0.08, 3.08], "Al178": [-3.0, -1.03, 0.98], "Al171": [0.64, 2.42, 2.21], "Al146": [0.64, -3.16, 1.16], "O134": [0.34, 3.44, -0.31], "Ga11": [-3.2, 1.0, -1.09], "In25": [-0.24, -0.76, -3.48], "Al172": [3.08, 1.47, 1.29], "Al179": [-1.58, 3.18, -1.03], "Ga7": [1.01, -3.27, -1.77], "O102": [1.29, -2.65, -3.48], "O70": [-1.18, 1.21, -4.43], "In39": [0.72, -0.88, -6.19], "Ga2": [1.19, -3.9, -4.83], "O72": [1.24, -2.89, -6.51], "Ga1": [2.99, -2.68, -7.18], "O110": [-1.87, -3.15, -7.39], "In21": [-0.35, -3.62, -8.7], "O237": [0.17, 5.47, -7.81], "O203": [-0.3, -1.81, -9.83], "O265": [1.68, -3.94, -9.49], "O67": [-0.64, -4.9, -10.43]}}, "change of HSE06's formation energy in a cell of twice the area, eV": 0.25, "higher_forms_without_the_electronic_search": {"r²SCAN": [{"eV_higher": 0.15, "net_spin_moment_mu_B": 0, "new_bonds_angstrom": {"In14–O225": 2.31, "In25–In39": 2.81, "In25–O102": 2.37, "In38–O138": 2.39, "In39–O72": 2.19, "In39–O242": 2.28, "O105–Al153": 1.93, "O106–In271": 2.09, "O117–In271": 2.29, "O122–In271": 2.14, "Al146–O213": 1.85, "Al163–O254": 2.18, "Al167–O200": 2.14, "Al170–O222": 2.19, "O225–In271": 2.23, "O229–In271": 2.11}, "broken_bonds_angstrom": {"In25–O106": 3.64, "In25–O122": 4.82, "In25–O229": 5.22, "In38–O132": 2.81, "In39–O70": 2.91, "In39–O102": 3.26, "In40–O105": 3.4, "Zn41–O81": 2.53, "O97–Al187": 2.51, "Al146–O225": 3.48, "Al165–O222": 2.76, "Al184–O200": 2.66}}, {"eV_higher": 0.28, "net_spin_moment_mu_B": 0, "new_bonds_angstrom": {"In25–In39": 2.8, "In25–O264": 2.2, "Zn44–O104": 2.13, "O105–Al153": 2.04, "O106–In271": 2.1, "O117–In271": 2.16, "O122–In271": 2.15, "O134–In271": 2.41, "Al170–O222": 2.17, "O205–In271": 2.5, "O229–In271": 2.08}, "broken_bonds_angstrom": {"In25–O106": 2.81, "In25–O122": 3.61, "In25–O229": 4.89, "In31–O117": 2.72, "In39–O102": 2.52, "In40–O105": 3.24, "Zn44–O264": 2.54, "O97–Al187": 2.47, "O134–Al179": 2.87, "Al165–O222": 2.79}}, {"eV_higher": 1.97, "net_spin_moment_mu_B": 0, "new_bonds_angstrom": {"In25–O133": 2.32, "In25–In271": 2.56, "Zn47–O105": 2.17, "Zn47–O268": 2.26, "O105–Al153": 1.98, "O106–In271": 2.01, "O117–Al149": 2.1, "O117–In271": 2.14, "O134–In271": 2.15, "Al149–O246": 2.18, "Al170–O222": 2.13, "Al188–O229": 2.03}, "broken_bonds_angstrom": {"In25–O106": 4.1, "In25–O117": 3.89, "In40–O105": 3.43, "O97–Al187": 2.49, "O134–Al179": 3.07, "Al165–O222": 2.82}}]}}], "charges_tried_and_not_held": {"HSE06": {"0": "an electron lay in the stack's own empty states, wholly or in part"}, "r²SCAN": {"0": "an electron lay in the stack's own empty states, wholly or in part"}}, "agreement_of_the_functionals": {"formation_energies_of_one_sign": "3 of 3"}, "run_times": ["r²SCAN relaxation in our DFT code (270 atoms): 64 s on 16 vCPUs (AMD EPYC).", "search of the defect's forms with the learned potential PET-MAD, 2 runs (271 atoms): 367 to 621 s each on 16 vCPUs (AMD EPYC, Intel Xeon).", "r²SCAN single point with a search for lower states in our DFT code (270 atoms): 129 s on 16 vCPUs (AMD EPYC).", "r²SCAN rough single points on the proposed forms in our DFT code, 8 runs (271 atoms): 47 to 177 s each on 16 vCPUs (AMD EPYC 9755, Intel Xeon 6975P-C).", "r²SCAN relaxation in our DFT code, 27 runs (270 to 271 atoms): 14 to 34 s each on one H100.", "relaxations with a learned potential, and not DFT, 6 runs (271 atoms): 11 to 35 s each on one shared H100.", "r²SCAN single point with a search for lower states in our DFT code, 3 runs (271 atoms): 12 to 16 s each on one H100.", "HSE06 relaxation in our DFT code, 2 runs (270 to 540 atoms): 25 to 32 s each on one H200.", "HSE06 single point with a search for lower states in our DFT code (270 atoms): 598 s on 32 vCPUs (AMD EPYC).", "HSE06 relaxation in our DFT code, 7 runs (271 to 541 atoms): 19 to 93 s each on one H100.", "HSE06 single point with a search for lower states in our DFT code, 5 runs (271 atoms): 38 to 52 s each on one H100.", "HISS single point with a search for lower states in our DFT code, 3 runs (271 atoms): 52 to 54 s each on one H100.", "HISS single point with a search for lower states in our DFT code (270 atoms): 909 s on 32 vCPUs (Intel Xeon).", "TASK single point with a search for lower states in our DFT code, 3 runs (271 atoms): 13 to 17 s each on one H100.", "TASK single point with a search for lower states in our DFT code (270 atoms): 136 s on 16 vCPUs (AMD EPYC)."]}